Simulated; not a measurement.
{"material": "amorphous SiO₂/largely crystalline HfO₂ with an oxide layer of 50% Po and 50% Ta", "family": "dipole layers between amorphous silica and largely crystalline hafnia", "design": {"dopant": "Po", "codopant": "Ta", "share": 50}, "added_cations_1e14_per_cm2": {"Po": 3.63, "Ta": 3.63}, "method": "Learned potentials made this structure. NEP89 quenched the two films, and PET-MAD relaxed them, and then, with every mass set to 25 u, melted the middle of the stack at 5000 K, held it at 3200 K for 4.5 ps, cooled it to 1400 K in 9 ps and then to 100 K, and relaxed it. r²SCAN at 500 eV (PAW, Γ point, dipole correction) then relaxed it for up to 12 steps, towards 0.12 eV/Å. Atoms tagged 0 stayed where the potentials put them, and those tagged 2 moved as one body. The undoped stacks' and crystalline oxides' values were calculated beforehand in the DFT code, with the same PAW files. A threshold shift is the vacuum step of a blank, which is the same stack with a layer of HfO₂, less this stack's.", "check_against_measurements": "This method missed its check: for six elements, differences between mean shifts were 0.32 V off, where 0.25 was allowed and predicting no change gives 0.44. That supports a large change's direction, and not its size. The other quantities are unchecked. No measured shift was compared for Po.", "limits": "There is no silicon channel, gate metal or fixed charge, and the layer was put at the interface by hand. The potentials have no explicit long-range electrostatics. PET-MAD's energies favour large dipoles more than r²SCAN's do, so it probably exaggerates differences between layers. The slab's free faces can set its gap. The melt's height is fixed by an assumed volume for each oxide, which the added thickness mostly repeats.", "note": "This is one small glass. Its step scatters from glass to glass by 0.6 to 1.2 V, depending on the layer, so only the mean of many is a prediction. A state's shares are as the DFT code divides it among the atoms, and another division would give other shares.", "zero_of_the_shifts": "The blank only adds HfO₂ to HfO₂, which should shift nothing, yet its vacuum step lies 0.26 ± 0.05 V from that of the stack with no layer, for an unknown cause. So the zero of these shifts is unsure by about that much, and those from the blank were mostly more negative than the measured ones.", "threshold_shift_of_all_cells_V": {"mean": -0.796, "standard_error": 0.076, "cells": 125, "mean_from_the_stack_with_no_layer": -0.512}, "r2SCAN": {"vacuum_step_hafnia_less_silica_eV": -1.767, "slab_gap_eV": 3.11, "highest_filled_state_shares": {"O": 0.95, "Si": 0.01, "Hf": 0.0, "Po": 0.01, "Ta": 0.02}, "lowest_empty_state_shares": {"O": 0.46, "Si": 0.02, "Hf": 0.02, "Po": 0.46, "Ta": 0.04}, "threshold_shift_V": 0.087, "largest_force_left_eV_per_angstrom": 0.337, "dopants": {"Po": {"effective_coordination_number": 3.75, "oxygen_bond_angstrom": 2.087, "share_of_its_oxygens_on_Si": 0.47, "share_of_its_oxygens_on_Hf": 0.53}, "Ta": {"effective_coordination_number": 4.79, "oxygen_bond_angstrom": 1.928, "share_of_its_oxygens_on_Si": 0.23, "share_of_its_oxygens_on_Hf": 0.73}}, "Si_O_Si_bridges": 41, "oxygens_on_one_Si": 14, "O_O_bonds": 0}, "structure_from_the_learned_potentials": {"cell_angstrom": [10.5, 10.5, 30.0], "elements": "O O Si O O Si O Si Si O O O Si O O O O O O O O O O Si O O O O O Si Si O Si Si O O O O Si O O O O Si Si O Si Si Si O O Si Si O Si O O O Si O O O Si O Si O O Si O O O Si O O Hf O O O Hf O Hf O O O O O O Hf O O Hf O O O O O Hf O Hf O Hf O Hf O Hf Hf O Hf Hf Hf O Hf O O Hf O O Hf O Hf O Hf O O O O O O O O Hf Hf O Hf O O O O Hf O Hf O O O Po Ta O Po O O O Ta Po O O O O Ta Ta O O O O O O O Po O O O", "tags": "10111001000001111011110001100110010111100010001010000010110100100001101012122121121112211211112112221122221222212121212211221221111211122221121211111111111111111111111111", "positions_angstrom": [[6.87, 7.008, 11.201], [4.267, 9.809, 8.929], [1.612, 0.538, 12.147], [9.695, 2.753, 13.99], [0.394, 1.581, 11.964], [1.011, 0.326, 6.882], [6.202, 9.382, 7.009], [6.55, 10.287, 11.693], [4.406, 6.244, 7.351], [1.91, 1.123, 5.78], [3.037, 5.492, 7.741], [6.726, 3.792, 5.321], [10.164, 8.204, 6.769], [0.995, 6.207, 10.204], [9.207, 4.046, 17.199], [0.92, 9.574, 12.33], [8.375, 2.687, 11.801], [7.624, 4.59, 7.739], [2.384, 8.53, 10.152], [4.804, 3.237, 15.123], [2.43, 0.827, 13.543], [2.506, 0.545, 10.75], [8.337, 10.475, 7.999], [10.288, 6.881, 9.311], [7.386, 8.302, 9.048], [1.809, 3.874, 9.473], [7.938, 9.481, 11.334], [5.408, 3.419, 7.603], [9.9, 5.67, 8.305], [5.655, 7.66, 12.061], [8.092, 5.765, 14.579], [10.489, 1.35, 7.587], [3.357, 1.663, 6.307], [1.336, 4.708, 10.773], [8.288, 2.269, 6.668], [0.084, 4.094, 11.617], [2.536, 4.87, 11.852], [4.907, 3.94, 12.371], [7.898, 8.052, 10.551], [9.252, 4.658, 5.817], [2.946, 2.609, 7.588], [0.332, 9.541, 6.156], [4.461, 6.558, 11.847], [2.288, 4.052, 7.916], [7.985, 3.82, 6.349], [8.599, 2.178, 9.303], [7.506, 2.411, 10.456], [4.647, 9.438, 7.388], [2.737, 9.961, 9.511], [0.233, 6.815, 6.134], [1.908, 10.267, 8.106], [6.268, 4.406, 8.592], [8.918, 1.454, 7.906], [4.84, 5.424, 5.985], [2.812, 0.221, 15.042], [10.433, 8.205, 8.383], [3.679, 5.569, 14.176], [6.583, 3.688, 10.008], [7.622, 9.087, 7.663], [9.318, 7.307, 10.515], [4.16, 0.255, 6.535], [5.475, 5.844, 8.559], [9.92, 2.8, 12.378], [4.175, 7.852, 7.141], [10.364, 5.351, 6.772], [8.543, 8.26, 6.61], [1.026, 4.237, 6.915], [3.923, 5.221, 12.618], [8.753, 7.238, 14.289], [4.233, 2.712, 5.391], [6.526, 1.15, 10.77], [5.255, 3.833, 6.006], [5.884, 8.889, 18.742], [6.641, 0.9, 24.619], [6.303, 6.711, 17.321], [6.644, 4.399, 24.628], [1.39, 0.898, 24.619], [8.505, 10.021, 19.536], [2.685, 9.64, 24.25], [7.412, 5.613, 18.712], [6.657, 6.078, 20.555], [9.411, 2.647, 22.86], [5.979, 0.851, 20.93], [4.429, 10.475, 15.168], [7.185, 5.778, 15.889], [9.082, 7.899, 24.671], [6.689, 6.146, 22.667], [3.269, 4.45, 15.92], [9.96, 1.467, 16.817], [6.686, 9.649, 22.662], [1.205, 6.164, 20.565], [0.4, 0.9, 20.98], [5.228, 7.881, 15.886], [5.452, 7.968, 21.091], [6.69, 2.656, 22.665], [1.213, 7.164, 14.114], [9.193, 4.332, 19.204], [1.438, 6.144, 22.667], [2.688, 2.643, 24.253], [6.642, 7.9, 24.62], [6.756, 9.539, 20.476], [7.345, 4.811, 13.513], [7.937, 9.646, 24.245], [4.158, 9.642, 22.86], [0.024, 0.897, 23.145], [7.938, 2.645, 24.249], [7.974, 7.726, 20.544], [7.938, 6.146, 24.252], [2.686, 6.141, 24.254], [0.023, 7.896, 23.146], [3.831, 7.893, 24.677], [3.193, 7.693, 15.455], [3.836, 4.392, 24.679], [7.929, 4.431, 20.816], [5.272, 7.894, 23.149], [0.171, 8.028, 21.026], [4.16, 6.144, 22.866], [6.728, 2.706, 20.463], [1.389, 7.893, 24.622], [0.027, 4.397, 23.15], [2.15, 6.156, 16.284], [1.519, 9.642, 20.444], [9.082, 0.894, 24.67], [9.409, 9.648, 22.854], [3.384, 8.172, 17.612], [3.83, 0.888, 24.672], [1.44, 2.653, 22.666], [1.356, 3.663, 15.733], [0.176, 4.396, 21.05], [2.504, 4.758, 19.993], [4.323, 4.342, 19.044], [5.277, 4.396, 23.153], [5.018, 6.377, 19.239], [1.567, 2.771, 20.47], [4.695, 5.297, 17.117], [4.162, 2.646, 22.866], [1.436, 9.644, 22.663], [9.086, 4.394, 24.673], [5.272, 0.894, 23.147], [8.434, 2.271, 19.453], [9.951, 1.025, 18.762], [1.393, 4.396, 24.627], [9.623, 5.109, 14.971], [9.41, 6.146, 22.863], [3.492, 1.281, 18.094], [5.992, 9.41, 14.76], [0.274, 2.971, 18.982], [10.431, 6.975, 15.579], [8.316, 7.807, 17.673], [3.466, 2.412, 19.983], [3.475, 9.93, 19.926], [10.139, 3.114, 15.87], [6.155, 3.069, 13.706], [2.493, 1.295, 16.208], [5.374, 4.405, 20.983], [7.319, 9.83, 15.794], [2.559, 7.648, 20.324], [4.122, 8.225, 19.262], [9.289, 8.123, 19.174], [6.27, 7.908, 13.52], [0.269, 9.359, 18.805], [3.218, 3.284, 17.64], [5.737, 2.963, 18.8], [2.073, 9.345, 15.486], [6.427, 0.238, 13.236], [1.649, 0.927, 18.959], [2.02, 7.884, 12.149], [10.202, 6.27, 19.15], [3.49, 8.411, 13.454], [5.378, 9.16, 11.405]]}, "structure_after_r2SCAN": {"cell_angstrom": [10.5, 10.5, 30.0], "elements": "O O Si O O Si O Si Si O O O Si O O O O O O O O O O Si O O O O O Si Si O Si Si O O O O Si O O O O Si Si O Si Si Si O O Si Si O Si O O O Si O O O Si O Si O O Si O O O Si O O Hf O O O Hf O Hf O O O O O O Hf O O Hf O O O O O Hf O Hf O Hf O Hf O Hf Hf O Hf Hf Hf O Hf O O Hf O O Hf O Hf O Hf O O O O O O O O Hf Hf O Hf O O O O Hf O Hf O O O Po Ta O Po O O O Ta Po O O O O Ta Ta O O O O O O O Po O O O", "tags": "10111001000001111011110001100110010111100010001010000010110100100001101012122121121112211211112112221122221222212121212211221221111211122221121211111111111111111111111111", "positions_angstrom": [[6.832, 7.082, 11.254], [4.267, 9.809, 8.929], [1.674, 0.86, 12.073], [9.57, 3.025, 13.885], [0.432, 1.882, 11.883], [1.011, 0.326, 6.882], [6.202, 9.382, 7.009], [6.576, 10.348, 11.568], [4.406, 6.244, 7.351], [1.91, 1.123, 5.78], [3.037, 5.492, 7.741], [6.726, 3.792, 5.321], [10.164, 8.204, 6.769], [1.055, 6.311, 10.146], [9.378, 5.005, 17.008], [0.929, 9.941, 12.369], [8.304, 2.744, 11.761], [7.624, 4.59, 7.739], [2.361, 8.679, 10.302], [4.95, 3.79, 15.225], [2.565, 1.299, 13.375], [2.526, 0.731, 10.658], [8.337, 10.475, 7.999], [10.288, 6.881, 9.311], [7.386, 8.302, 9.048], [1.76, 3.895, 9.458], [7.96, 9.514, 11.266], [5.408, 3.419, 7.603], [9.9, 5.67, 8.305], [5.579, 7.775, 12.037], [7.925, 6.207, 14.325], [10.489, 1.35, 7.587], [3.357, 1.663, 6.307], [1.271, 4.795, 10.703], [8.288, 2.269, 6.668], [-0.07, 4.316, 11.502], [2.435, 4.937, 11.793], [4.778, 4.081, 12.373], [7.891, 8.059, 10.545], [9.252, 4.658, 5.817], [2.946, 2.609, 7.588], [0.332, 9.541, 6.156], [4.354, 6.717, 11.809], [2.288, 4.052, 7.916], [7.985, 3.82, 6.349], [8.599, 2.178, 9.303], [7.476, 2.436, 10.407], [4.647, 9.438, 7.388], [2.746, 10.038, 9.52], [0.233, 6.815, 6.134], [1.908, 10.267, 8.106], [6.268, 4.406, 8.592], [8.918, 1.454, 7.906], [4.84, 5.424, 5.985], [3.025, 0.913, 14.934], [10.433, 8.205, 8.383], [3.419, 5.752, 14.054], [6.56, 3.727, 10.018], [7.622, 9.087, 7.663], [9.302, 7.283, 10.521], [4.16, 0.255, 6.535], [5.475, 5.844, 8.559], [9.841, 2.999, 12.284], [4.175, 7.852, 7.141], [10.364, 5.351, 6.772], [8.543, 8.26, 6.61], [1.026, 4.237, 6.915], [3.787, 5.376, 12.542], [8.66, 7.657, 14.252], [4.233, 2.712, 5.391], [6.505, 1.16, 10.602], [5.255, 3.833, 6.006], [5.36, 10.076, 18.718], [6.301, 1.729, 24.488], [6.088, 7.058, 17.05], [6.304, 5.228, 24.497], [1.05, 1.727, 24.488], [8.159, 10.806, 19.385], [2.346, 10.469, 24.119], [7.15, 6.134, 18.566], [6.434, 6.836, 20.427], [9.071, 3.476, 22.728], [5.688, 1.696, 20.832], [4.63, 11.107, 14.926], [7.06, 6.108, 15.682], [8.743, 8.728, 24.54], [6.349, 6.975, 22.536], [3.105, 4.722, 15.807], [9.592, 2.175, 16.743], [6.346, 10.478, 22.53], [0.913, 6.997, 20.447], [0.046, 1.704, 20.852], [4.998, 8.376, 15.853], [5.135, 8.76, 20.935], [6.35, 3.485, 22.534], [0.992, 7.992, 14.401], [8.971, 5.1, 19.082], [1.098, 6.973, 22.536], [2.348, 3.472, 24.122], [6.302, 8.73, 24.489], [6.432, 10.384, 20.363], [7.17, 5.185, 13.31], [7.597, 10.475, 24.114], [3.818, 10.471, 22.728], [-0.316, 1.726, 23.014], [7.598, 3.474, 24.118], [7.636, 8.519, 20.388], [7.598, 6.975, 24.121], [2.347, 6.97, 24.123], [-0.317, 8.725, 23.015], [3.491, 8.722, 24.546], [2.914, 8.233, 15.525], [3.496, 5.221, 24.548], [7.688, 5.238, 20.756], [4.932, 8.723, 23.018], [-0.171, 8.833, 20.882], [3.82, 6.973, 22.735], [6.44, 3.528, 20.342], [1.05, 8.722, 24.491], [-0.313, 5.226, 23.018], [1.91, 6.485, 16.195], [1.184, 10.447, 20.322], [8.742, 1.723, 24.539], [9.069, 10.477, 22.722], [3.045, 8.645, 17.608], [3.49, 1.717, 24.541], [1.1, 3.482, 22.535], [1.187, 4.054, 15.437], [-0.132, 5.217, 20.898], [2.203, 5.568, 19.897], [3.989, 5.132, 18.97], [4.937, 5.225, 23.022], [4.88, 7.17, 19.028], [1.254, 3.563, 20.375], [4.444, 5.824, 16.992], [3.823, 3.475, 22.734], [1.096, 10.473, 22.532], [8.746, 5.224, 24.542], [4.932, 1.723, 23.016], [8.088, 3.11, 19.254], [9.632, 1.78, 18.682], [1.053, 5.225, 24.496], [9.458, 5.442, 14.576], [9.07, 6.975, 22.732], [3.32, 2.037, 18.209], [5.96, 9.74, 14.628], [-0.04, 3.693, 18.902], [10.229, 7.122, 15.673], [7.968, 8.411, 17.601], [3.164, 3.158, 20.048], [3.105, 10.704, 19.783], [9.954, 3.71, 15.683], [6.105, 3.436, 13.71], [2.841, 2.156, 15.976], [5.089, 5.226, 20.831], [7.299, 10.088, 15.656], [2.28, 8.47, 20.284], [3.872, 8.962, 19.198], [8.962, 8.898, 19.034], [6.118, 8.054, 13.527], [-0.064, 10.153, 18.668], [2.799, 3.987, 17.725], [5.317, 3.638, 18.724], [2.273, 10.109, 15.523], [6.533, 0.373, 13.077], [1.359, 1.7, 18.841], [1.834, 8.158, 12.264], [9.93, 7.081, 19.017], [3.351, 8.651, 13.455], [5.365, 9.256, 11.342]]}, "run_times": ["melt and quench of 2 cells with the learned potential PET-MAD, 64 runs (170 atoms): 2,126 to 9,686 s each on 4 vCPUs (AMD EPYC, Intel Xeon).", "r²SCAN relaxation, 126 runs (170 atoms): 477 to 2,727 s each on 16 vCPUs (AMD EPYC, Intel Xeon).", "HSE06 single point, 4 runs (170 atoms): 732 to 1,342 s each on 16 vCPUs (AMD EPYC, Intel Xeon)."]}